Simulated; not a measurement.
{"formula": "HfZr2TiO", "space_group": "P4/mmm", "property": "orbital make-up of the electronic states", "method": {"name": "r²SCAN, with Löwdin's projections of the states", "program": "our DFT code", "known_error": "In our tests on 61 crystals, our DFT code and VASP agreed within 0.05 eV on a centre and 1 point on a share nine times in ten, but another choice of orbitals often changes a share by 10 to 60% of itself, and typically moves a centre by 0.1 eV, or by 0.3 for an early metal's d and 0.7 for a metal's p."}, "notes": ["Our DFT code projects the states on free atoms' orbitals, made orthogonal by Löwdin's method, and our own script averages over energy, so counts and shares are approximate.", "A shell's centre is the mean energy of the middle 80% of its filled states, over all its element's atoms, and its marks are the means around their 10% and 90% points. Its count includes its share of the bonds, so a formally empty shell has one too.", "What a shell has below the lowest energy that is counted, as in the 2s bands of N, O and F, is left out, so its count can be short.", "Energies are from the Fermi level, and states are counted down to −12 eV. A shell may have gaps between its marks, so its centre is a mean and needn't be a level. Weight in a distant band can pull a mark far out, and the centre too.", "Densities of states are of both spins, and are converged to about 5%, except beside narrow peaks and in dips. Those at the Fermi level are averaged over about 0.1 eV, so beside a steep edge they take in its tail.", "The rest of the states lies in shells that aren't named, such as most elements' outer s, or in no orbital, as between the atoms. Most metals' empty p shells aren't projected on, so their neighbours' counts and shares take in part of that weight.", "These states are calculated without spin–orbit coupling, which would split Hf 5d."], "caution": "The crystal's structure or ground state is in some doubt; see the notes after the results.", "values": {"filled_shells": {"Hf 5d": {"electrons_per_atom": 3.0, "centre_eV": -1.29, "lower_mark_eV": -2.5, "upper_mark_eV": -0.2}, "Zr 4d": {"electrons_per_atom": 3.1, "centre_eV": -1.67, "lower_mark_eV": -5.3, "upper_mark_eV": -0.3}, "Ti 3d": {"electrons_per_atom": 2.7, "centre_eV": -1.57, "lower_mark_eV": -5.7, "upper_mark_eV": -0.2}, "O 2p": {"electrons_per_atom": 4.9, "centre_eV": -7.08, "lower_mark_eV": -7.9, "upper_mark_eV": -6.0}}, "states_at_the_fermi_level_per_eV_per_atom": 0.94, "mean_states_per_eV_per_atom_in_ranges_from_the_fermi_level": {"−1.5 to 0 eV": 0.92, "−0.3 to 0 eV": 1.02, "0 to 0.3 eV": 0.86, "0 to 1.5 eV": 0.94}, "shares_at_the_fermi_level_percent": {"Zr 4d": 34, "Ti 3d": 27, "Hf 5d": 24, "O 2p": 1, "the rest": 14}, "states_at_the_fermi_level_per_eV_per_atom_of_its_element": {"Hf 5d": 1.15, "Zr 4d": 0.8, "Ti 3d": 1.26, "O 2p": 0.034}}, "structure": {"cell": {"a": 4.59, "c": 4.121}, "sites": [["Hf", "1a", 0, 0, 0], ["Zr", "2e", 0, 0.5, 0.5], ["Ti", "1c", 0.5, 0.5, 0], ["O", "1d", 0.5, 0.5, 0.5]], "relaxed_in": "r²SCAN", "starting_structure": "a calculated one from the Alexandria database"}, "ground_state": {"method": "r²SCAN", "program": "our DFT code", "energy_above_hull_meV_per_atom": 76, "magnetic_order": "ferromagnetic", "kind_of_order_is_decided_in_this_method": false}, "notes_on_the_results": {"notes": ["Within 1.5 eV of the Fermi level the density of states, per eV and atom and averaged over about 0.1 eV, is highest (1.45) at +1.35 eV. Within 1.5 eV of the Fermi level it is lowest (0.62) at +0.75 eV.", "The remaining notes are on the crystal's structure and ground state.", "The magnetic order is undecided, since the lowest states are too close to rank with confidence. DFT often gives a metal weak moments that the real one lacks, so this one's may not be real.", "The moments vanish in a run with spin–orbit coupling, so the magnetic order that is given may exist only without it."]}, "run_times": {"this_property": ["Our DFT code, r²SCAN single point with density of states (5 atoms, 576 k-points, 3,136-point k-mesh for the density of states, spin-polarised): 31 s on 16 vCPUs (Intel Xeon)."]}}